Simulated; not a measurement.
{"formula": "Cu2GeS3", "space_group": "Cc", "property": "core-level shift in X-ray photoemission", "of": {"line": "S 2p", "reference": "2H-TaS₂, in space group 194"}, "method": {"name": "r²SCAN without spin–orbit coupling, with a core electron taken out of one atom in a supercell of 36 atoms, and the valence electrons relaxed (ΔSCF). Our own script subtracts the reference crystal's result", "program": "VASP 6.6.1, with our DFT code and pydefect 0.10.1 for a charged supercell's images", "known_error": "In our tests on 31 lines of mostly covalent crystals with a gap and no oxygen or halogen, it missed the measured shifts by 0.3 eV on average, usually too high, and by about 0.9 in diamond, AlN and ZnS, while in ionic oxides most shifts were about 1 eV too high."}, "notes": ["The hole leaves the supercell charged. The screening part includes a correction of +0.20 eV for its periodic images, with the electrons' permittivity of 10.7 to 12.4 that our DFT code gives in r²SCAN.", "Counted from the valence band's top, as the known error's measurements of such crystals are too, a shift tells as much of that top as of the atom's charge. Counted from the Fermi level, as most spectra are, the line would lie higher by up to that top's real distance from the conduction band. The top is r²SCAN's, whose error differs between kinds of state, so a small shift between two crystals with unlike tops may be the functional's.", "The sites of S are numbered as the structure lists them, and a value without a site is the mean over its atoms.", "A positive shift is a higher binding energy than the reference's. The initial-state part is from the level's depth in the ground state, and the screening part is positive where the hole is screened less well than in the reference. Satellites, vibrations and surfaces are left out.", "The level's depth is from the crystal's own cell, and the screening part from two runs of the supercell with the same settings, with the hole and without. There the hole's atom is a species of its own, and the others may have softer PAW files.", "The reference was calculated at its measured structure.", "The remaining notes are on the crystal's structure and ground state.", "r²SCAN puts Cu's and Ag's filled d levels too high, so such a compound's gap is typically 0.6 to 1.1 eV too narrow, and can close."], "structure": {"cell": {"a": 6.423, "b": 11.211, "c": 6.443, "beta": 109.05}, "sites": [["Cu", "4a", 0, 0.0848, 0], ["Cu", "4a", 0.0043, 0.2521, 0.4993], ["Ge", "4a", 0.02, 0.4126, 0.0186], ["S", "4a", 0.3796, 0.0824, 0.1328], ["S", "4a", 0.3807, 0.2471, 0.6259], ["S", "4a", 0.384, 0.4155, 0.1243]], "relaxed_in": "r²SCAN", "starting_structure": "a calculated one from the Materials Project"}, "values": {"binding_energy_from_the_valence_band_top_eV": 162.52, "binding_energy_shift_eV": 1.71, "initial_state_part_eV": 1.39, "screening_part_eV": 0.33, "binding_energy_from_the_valence_band_top_by_site_eV": {"S1": 162.89, "S2": 162.33, "S3": 162.35}, "binding_energy_shift_by_site_eV": {"S1": 2.08, "S2": 1.52, "S3": 1.54}, "initial_state_part_by_site_eV": {"S1": 1.9, "S2": 1.11, "S3": 1.16}, "screening_part_by_site_eV": {"S1": 0.18, "S2": 0.41, "S3": 0.39}, "counted_from": "the valence band's top", "reference_counted_from": "the Fermi level"}, "ground_state": {"method": "r²SCAN", "program": "our DFT code", "energy_above_hull_meV_per_atom": 9, "magnetic_order": "none"}, "run_times": {"this_property": ["Our DFT code, r²SCAN DFPT permittivity and Born charges with their ground state (12 atoms, 180 k-points, 180-point k-mesh for the density and further k-points of its own for the field's response): 88 s on 16 vCPUs (AMD EPYC).", "pydefect, image-charge correction: 1 s on 4 vCPUs (AMD EPYC).", "Its runs, timed or not, include those on its reference."]}}